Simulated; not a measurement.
{"formula": "NaEuP2O7", "space_group": "P2_1/c", "property": "magnetic ground state among collinear orders", "method": {"name": "r²SCAN", "program": "dft", "known_error": "On compounds whose moments are Eu's in our tests, it told rightly whether a magnet has a net moment or is an antiferromagnet in 40 of 65, gave a net moment to 25 of the 51 antiferromagnets, and gave moments to all 6 that have no magnetic order. Its competing phases and elements may have used any of our builds. Put on one zero, their energies agreed within 0.13 meV per atom in nine of ten, but about one magnetic run in fifty ended in another state."}, "notes": ["The moments are spins alone, and a site's is that within a sphere whose radius is about 0.4 of its atom's shortest bond.", "r²SCAN puts Eu's filled 4f levels too high, which narrows the gap of a compound of divalent Eu or closes it, and its volume can be 5% too small. It also binds trivalent Eu too weakly, by about 0.6 eV for each Eu atom beyond its usual error, in our test against measurement.", "Beside the open 4f shell of trivalent Ce, Eu or Yb, the gap in r²SCAN usually opens at the 4f levels, and was 4 to 8 times too narrow in our tests on five oxides."], "caution": "Some of these results are doubtful; see the notes after them.", "structure": {"cell": {"a": 5.264, "b": 8.414, "c": 13.439, "beta": 111.34}, "sites": [["Na", "4e", 0.1399, 0.1124, 0.4228], ["Eu", "4e", 0.4594, 0.1961, 0.7324], ["P", "4e", 0.0809, 0.5022, 0.3186], ["P", "4e", 0.2302, 0.7434, 0.9686], ["O", "4e", 0.0425, 0.16, 0.5867], ["O", "4e", 0.1328, 0.1741, 0.8244], ["O", "4e", 0.1889, 0.5705, 0.4378], ["O", "4e", 0.2236, 0.0409, 0.2309], ["O", "4e", 0.2546, 0.575, 0.2606], ["O", "4e", 0.3094, 0.7381, 0.0881], ["O", "4e", 0.4459, 0.6782, 0.929]], "relaxed_in": "r²SCAN", "starting_structure": "a calculated one from the Materials Project"}, "values": {"magnetic_order": "antiferromagnetic", "kind_of_order_is_decided_in_this_method": false, "net_moment_μB_per_formula_unit": 0.0, "site_moments_μB": {"Eu": [5.98, -5.98]}, "list_of_orders": [{"order": "the ground state's order (spins opposed in all of the Eu–Eu pairs at 4.24 Å, none at 5.26 Å, none at 6.78 Å and all at 7.16 Å)", "energy_meV_per_magnetic_atom": -0.1}, {"order": "parallel spins", "energy_meV_per_magnetic_atom": 0}, {"order": "spins opposed in all of the Eu–Eu pairs at 4.24 Å, all at 5.26 Å, none at 6.78 Å and none at 7.16 Å", "energy_meV_per_magnetic_atom": 0.1}, {"order": "spins opposed in half of the Eu–Eu pairs at 4.24 Å, none at 5.26 Å, half at 6.78 Å and half at 7.16 Å", "energy_meV_per_magnetic_atom": 0.2}]}, "ground_state": {"method": "r²SCAN", "program": "dft", "energy_above_hull_meV_per_atom": 0}, "notes_on_the_results": {"notes": ["By their coarse meshes of k-points, the list's energies can be several meV off.", "The lowest orders that were compared lie within 1 meV per magnetic atom of each other, so in this method the crystal would order only below about 10 K, if at all, unless other pairs of spins couple more strongly.", "Its Eu has a moment of about 6 μB, which marks it as trivalent, or nearly so. The real trivalent ion has no moment in its ground state, since its orbital moment, which is left out here, cancels its spin. r²SCAN also puts its one empty majority-spin 4f level at or just above the Fermi level, which closes any real gap or makes it far too narrow.", "The magnetic order is undecided, since the lowest states are too close to rank with confidence. One of them has a net moment of 6.0 μB per formula unit, and the values are for another. Spins are opposed in all of the Eu–Eu pairs at 4.24 Å and in none at 5.26 Å. The spins form alternating (012) layers, 2.2 to 2.9 Å apart.", "This is the lowest state found from 14 collinear starts. The list's distances and energies, per Eu, are from rougher runs with fewer k-points, on the structure relaxed from parallel spins. With the full k-points, and relaxed only where that promised a gain, this state lies 0.1 meV per Eu below parallel spins. Relaxing this order promised next to no gain, so its structure is the one to which the parallel start relaxed. In the rougher runs, an opposed order at +0.4 meV per Eu has a gap in r²SCAN that is 0.08 eV wider than parallel spins'. The list leaves out further states, from +0.2 up."]}}